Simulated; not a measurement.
{"formula": "In2CrWO8", "space_group": "Cmmm", "property": "altermagnetism and spin splitting", "method": {"name": "r²SCAN+U (U = 1 eV on Cr and 3 eV on W)", "program": "dft", "known_error": "Its classing of a given order agreed with a second analysis for all 137 antiferromagnets in our tests, so it is as sure as the calculated order and structure."}, "notes": ["These values belong to the calculated collinear order, which may well not be the real one, and another order would have others.", "In the calculated order, spins are opposed in half of the Cr–Cr pairs at 4.77 Å and in all at 6.18 Å. The real crystal's pattern can be another.", "The values leave out spin–orbit coupling.", "The remaining notes are on the crystal's structure and ground state.", "r²SCAN+U can choose the wrong magnetic order, or give one to a crystal that really has none."], "values": {"is_altermagnet": false, "largest_spin_moment_within_a_sphere_μB": 1.77}, "structure": {"cell": {"a": 6.615, "b": 6.87, "c": 6.182}, "sites": [["In", "4k", 0, 0, 0.2457], ["Cr", "2b", 0.5, 0, 0], ["W", "2c", 0.5, 0, 0.5], ["O", "4g", 0.2231, 0, 0], ["O", "4h", 0.2121, 0, 0.5], ["O", "8n", 0, 0.3202, 0.2596]], "relaxed_in": "r²SCAN+U (U = 1 eV on Cr and 3 eV on W)", "starting_structure": "a calculated one from the Alexandria database"}, "ground_state": {"method": "r²SCAN+U", "program": "dft", "energy_above_hull_meV_per_atom": 73, "magnetic_order": "antiferromagnetic"}, "notes_on_the_results": {"notes": ["It isn't an altermagnet, since a translation takes one spin's atoms to the other's, which makes the two spins' bands the same at every k-point. None of the orders that were searched is one.", "The remaining notes are on the crystal's structure and ground state.", "In our tests on oxides of tetravalent or pentavalent Cr, so narrow a gap in r²SCAN with a U was typically a quarter of HSE06's. So it may be several times too narrow, though the only one that we could set against measurement was too wide."]}}